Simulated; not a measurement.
{"formula": "CaIn2P2", "space_group": "P6_3/mmc", "property": "electronic permittivity and Born charges", "method": {"name": "HSE06 perturbation theory, with the ions held, on the structure from r²SCAN", "program": "dft", "known_error": "In our tests of HSE06 on 19 crystals without moments, the electronic permittivity was typically 2% from the measured one, and at worst 35% too low."}, "notes": ["The indices and the reflectance, at normal incidence, hold well below the gap and above the vibrations, and the polarisability is by Clausius and Mossotti's relation. A single permittivity is a mean over directions, and the single index and the reflectance follow from the mean electronic permittivity. The principal indices are listed lowest first, and the birefringence is their spread.", "Tensors have x along a and y in the plane of a and b, and a Born tensor is that of the atom at its site's listed position, with a row for each direction of the field.", "The structure's stability wasn't tested in HSE06."], "caution": "Some of these results are doubtful; see the notes after them.", "structure": {"cell": {"a": 4.048, "c": 17.479}, "sites": [["Ca", "2a", 0, 0, 0], ["In", "4f", "1/3", "2/3", 0.1701], ["P", "4f", "1/3", "2/3", 0.6027]], "relaxed_in": "r²SCAN", "starting_structure": "a measured one from the Crystallography Open Database"}, "values": {"electronic_permittivity": 9.73, "refractive_index": 3.12, "principal_refractive_indices": [3.085, 3.085, 3.189], "birefringence": 0.104, "reflectance_below_the_gap": 0.265, "electronic_polarisability_Å3_per_formula_unit": 22.0, "electronic_permittivity_tensor": [[9.52, 0, 0], [0, 9.52, 0], [0, 0, 10.2]], "born_charges_e": [{"site": "Ca", "mean": 2.74, "tensor": [[2.32, 0, 0], [0, 2.32, 0], [0, 0, 3.59]]}, {"site": "In", "mean": 2.07, "tensor": [[2.34, 0, 0], [0, 2.34, 0], [0, 0, 1.53]]}, {"site": "P", "mean": -3.44, "tensor": [[-3.5, 0, 0], [0, -3.5, 0], [0, 0, -3.32]]}]}, "ground_state": {"method": "r²SCAN", "program": "dft", "energy_above_hull_meV_per_atom": 0, "magnetic_order": "none"}, "notes_on_the_results": {"notes": ["Where the gap without exact exchange is narrow or closed, as it is here, HSE06's electronic permittivity can be far off.", "The remaining notes are on the crystal's structure and ground state.", "At its size, the gap in r²SCAN is typically 20 to 40% too narrow, by our tests, and can be under half the real one."]}, "run_times": {"this_property": ["HSE06 single point (10 atoms, 54 k-points): 13 s on 16 vCPUs (AMD EPYC).", "HSE06 DFPT permittivity and Born charges with their ground state (10 atoms, 54 k-points, 1,344-point k-mesh for the field's response in a reduced basis, 9-point k-mesh for the exact exchange in that response): 36 min on 32 vCPUs (AMD EPYC).", "Together these used 19 vCPU-hours."]}}